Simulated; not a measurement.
{"formula": "RbI2", "space_group": "I4/mmm", "property": "refractive index and optical absorption", "method": {"name": "r²SCAN+rVV10 by independent particles, moved to HSE06's gap, without excitons, local fields, phonons or spin–orbit coupling", "program": "dft", "known_error": "In our tests on 54 crystals with direct gaps over 1.2 eV, it missed the refractive index measured below the gap by 3% on average, while Abbe numbers were about a quarter too high, and absorption near the edge was often only half the measured."}, "notes": ["Local fields, which are strong in a molecule or a molecular ion, would lower the index most along its bonds, and can halve the birefringence. If p, d or f levels of I form a band edge, spin–orbit coupling mixes them, which can shrink the spread between polarisations.", "The onsets share the error of HSE06's gap. In our tests on 150 semiconductors to which it gave 1 to 4 eV, HSE06 missed the measured gap by 0.3 eV on average, and was up to about 1 eV too narrow in ionic ones.", "Coordinates of k are in the reciprocal axes of the conventional cell.", "The remaining notes are on the crystal's structure and ground state.", "The gap of a halide in r²SCAN+rVV10 is typically 25 to 35% too narrow, by our tests.", "With spin–orbit coupling a gap in r²SCAN+rVV10 is usually too narrow, so it needn't be nearer the real one than the gap without."], "caution": "Some of these results are doubtful; see the notes after them.", "values": {"refractive_index_at_long_wavelengths": 2.27, "electronic_permittivity": 5.71, "refractive_index_at_589_nm": 3.68, "refractive_index_at_589_nm_by_polarisation": {"across c": 1.81, "along c": 7.42}, "birefringence_at_long_wavelengths": 1.578, "birefringence_at_589_nm": 5.61, "abbe_number": null, "onset_of_direct_absorption_at_1_per_μm_eV": 2.12, "onset_above_band_gap_eV": 0.08, "onset_of_direct_absorption_at_10_per_μm_eV": 2.13, "direct_absorption_at_589_nm_per_μm": 0, "efficiency_of_an_ideal_solar_cell_0.5_μm_thick_by_direct_absorption_percent": 19.4}, "structure": {"cell": {"a": 4.835, "c": 24.19}, "sites": [["Rb", "4e", 0, 0, 0.145], ["I", "4e", 0, 0, 0.3051], ["I", "4e", 0, 0, 0.4403]], "relaxed_in": "r²SCAN+rVV10", "starting_structure": "a calculated one, made by putting other elements into a structure from the Materials Project or the Crystallography Open Database and relaxing it with the learned potential PET-OMat"}, "ground_state": {"method": "r²SCAN+rVV10", "program": "dft", "energy_above_hull_meV_per_atom": 35, "magnetic_order": "none"}, "notes_on_the_results": {"notes": ["Every transition is moved up by 0.37 eV, which makes the least direct gap 2.12 eV, as in HSE06. The band gap in HSE06 is 2.04 eV, and without phonons nothing is absorbed between the two.", "The transition across r²SCAN+rVV10's least direct gap, at a point near k = (0.11, 0.11, 1), is allowed: its Kane energy 2|p|²/m is 4.20 eV, as a mean over polarisations (0.00 across c and 13 along c).", "Some polarisation reaches 1 per μm at 2.12 eV, and at 2.28 eV all of them do, a spread of 0.16 eV. By axis, it is first reached at 2.28 eV across c and 2.12 eV along c.", "Up to 9 eV, the mean ε₂, smoothed by 0.1 eV, has peaks of 20 at 2.5 eV and 6.2 at 7.9 eV.", "The mean index rises by 0.0767 from 656 to 486 nm, for an Abbe number of 35.4, which doesn't count, since the crystal absorbs at or near those wavelengths.", "The mean indices, the absorption, its onsets and the efficiency are from n and k averaged over the three principal polarisations, whose permittivities are the eigenvalues of the complex tensor. The electronic permittivity is the mean of those eigenvalues in the static limit, and so needn't be the mean index squared.", "Sunlight (AM1.5G) offers 13.7 mA/cm² above the band gap of 2.04 eV, of which a film 500 nm thick on a mirror, with no reflection at its front, absorbs 12.1 by direct transitions. With only the radiative loss of a perfect absorber with that gap, a film's efficiency would be 19.4%.", "At photon energies where a polarisation has a negative ε₁ and an ε₂ under 0.05, it reflects light and hardly absorbs it, so its k counts as zero in the absorption, the onsets and the efficiency.", "Spin–orbit coupling, which is left out, narrows the least direct gap by 0.18 eV, and may move the onsets by as much. The absorption at 589 nm could then be much stronger."]}, "run_times": {"this_property": ["HSE06 single point with band energies (6 atoms, 49 k-points, bands at 6 k-points): 16 s on 16 vCPUs (Intel Xeon).", "r²SCAN+rVV10 single point with independent-particle optics (6 atoms, 64 k-points, 90 bands, k·p interpolation between the k-points): 59 s on 4 vCPUs (Intel Xeon).", "r²SCAN+rVV10 single point with independent-particle optics (6 atoms, 64 k-points, 1 k-point for the optics, 15 empty bands): 24 s on 4 vCPUs (Intel Xeon).", "Together these used 9.8 vCPU-minutes."]}}